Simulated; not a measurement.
{"formula": "Au5Ga", "space_group": "Cmmm", "property": "electric field gradients and quadrupole couplings", "method": {"name": "r²SCAN", "program": "dft", "known_error": "These runs use's own PAW data, which differ from the ground state's."}, "notes": ["The gradients are for atoms at rest. Vzz is the tensor's principal value of largest size. A coupling is the size of eQVzz/h, for the isotope's tabulated quadrupole moment Q (Stone, IAEA, INDC(NDS)-0833, 2021). A site's number counts its element's sites in the structure's order.", "Spin–orbit coupling is left out, which can move the gradients at and beside Au. In our tests it moved some heavy elements' by next to nothing, and Bi's in Bi₂Se₃ by over half."], "caution": "Some of these results are doubtful; see the notes after them.", "structure": {"cell": {"a": 3.981, "b": 12.571, "c": 4.139}, "sites": [["Au", "2a", 0, 0, 0], ["Au", "4i", 0, 0.3319, 0], ["Au", "4j", 0, 0.1586, 0.5], ["Ga", "2c", 0.5, 0, 0.5]], "relaxed_in": "r²SCAN", "starting_structure": "a calculated one from the Alexandria database"}, "values": {"sites": {"Au1": {"Vzz_1e21_V_per_m2": -12.9, "asymmetry": 0.36, "Vzz_axis": "along b", "isotope": "197Au", "quadrupole_coupling_size_MHz": 171, "highest_NQR_line_MHz": 87.1}, "Au2": {"Vzz_1e21_V_per_m2": -5.21, "asymmetry": 0.07, "Vzz_axis": "along a", "isotope": "197Au", "quadrupole_coupling_size_MHz": 68.9, "highest_NQR_line_MHz": 34.5}, "Au3": {"Vzz_1e21_V_per_m2": -8.57, "asymmetry": 0.09, "Vzz_axis": "along c", "isotope": "197Au", "quadrupole_coupling_size_MHz": 113, "highest_NQR_line_MHz": 56.8}, "Ga": {"Vzz_1e21_V_per_m2": -1.1, "asymmetry": 0.99, "isotope": "69Ga", "quadrupole_coupling_size_MHz": 4.53, "highest_NQR_line_MHz": 2.61}}}, "ground_state": {"method": "r²SCAN", "program": "dft", "energy_above_hull_meV_per_atom": 49, "magnetic_order": "none"}, "notes_on_the_results": {"notes": ["By Löwdin's projections in the DFT code, Au1's d orbitals hold 9.70 electrons, and dxy + dx²−y² − (dxz + dyz)/2 − dz² is −0.04, with z along the axis of Vzz; Au2's d orbitals hold 9.74 electrons, and dxy + dx²−y² − (dxz + dyz)/2 − dz² is −0.01, with z along the axis of Vzz; Au3's d orbitals hold 9.73 electrons, and dxy + dx²−y² − (dxz + dyz)/2 − dz² is −0.02, with z along the axis of Vzz. These counts move charge from anions to cations, so they compare only between sites with like neighbours, and to about 0.03 electron. A positive imbalance makes Vzz more positive, but uneven p orbitals, which aren't counted, often outweigh it.", "The gradient at Au1, Au2 and Au3 is less sure than the known error says. Those of linear gold(I) were 11 to 38% too small, and those of square-planar gold(III) up to 1.9 mm/s off, most of all where the measured one is near zero.", "At Ga, a coarser mesh of k-points may change the gradient by up to a quarter, or by 0.04 × 10²¹ V/m² where it is small.", "Where the asymmetry is near 1, Vzz's sign and axis say little.", "The remaining notes are on the crystal's structure and ground state.", "Another structure of this formula, one from Alexandria in space group P2_1/m, lies 6 meV per atom below the crystal."]}, "run_times": {"this_property": ["r²SCAN single point with electric field gradients (6 atoms, 3,900 k-points): 53 s on 4 vCPUs (Intel Xeon).", "r²SCAN single point with electric field gradients on a coarser k-mesh as a check (6 atoms, 1,920 k-points): 47 s on 4 vCPUs (Intel Xeon).", "r²SCAN single point (6 atoms, 864 k-points): 35 s on 4 vCPUs (Intel Xeon).", "Together these used 9.0 vCPU-minutes."]}}